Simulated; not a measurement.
{"formula": "Ga2Se2S", "space_group": "Cc", "property": "relaxed structure and formation energy", "method": {"name": "r²SCAN", "program": "dft", "known_error": "On compounds other than oxides and halides in our tests, it missed measured formation enthalpies by 0.06 eV per atom and volumes by 1.6% on average. Its competing phases and elements may have used any of our builds. Put on one zero, their energies agreed within 0.13 meV per atom in nine of ten, but about one magnetic run in fifty ended in another state."}, "notes": ["A learned potential took the relaxation's first steps, and DFT finished it. No distortion of lower symmetry was looked for, except any that an order of spins or orbitals brings, so the crystal may be unstable against one.", "The hull is built from a list of measured and predicted phases of these elements, in the same method. Most of those were relaxed by a learned potential and then loosely by DFT, which in a few left the potential's cell as it was.", "A label such as Ga1 counts that element's sites, in the structure's order.", "The formation energy is relative to α-Ga, trigonal Se and orthorhombic S₈.", "The gap in r²SCAN is typically 20 to 30% too narrow, by our tests."], "values": {"formation_energy_eV_per_atom": -0.733, "energy_above_hull_meV_per_atom": 8, "cohesive_energy_eV_per_atom": 3.47, "band_gap_eV": 1.63, "gap_is_direct": false, "least_direct_gap_eV": 1.65, "density_g_per_cm3": 4.49, "volume_Å3_per_atom": 24.38, "magnetic_order": "none", "dimensions_of_bonding": 3, "is_polar": true, "nearest_neighbours_Å": {"Ga–S": 2.33, "Ga–Se": 2.33}, "neighbours": {"Ga1": "2 Se at 2.33 and 2.47 Å and 2 S at 2.33 and 2.34 Å [GaSe₂S₂ tetrahedron, angles 103 to 119°]", "Ga2": "1 S at 2.33 Å and 3 Se (1 at 2.33, 1 at 2.43 and 1 at 2.46 Å) [GaSSe₃ tetrahedron, angles 102 to 117°]", "Se1": "3 Ga (1 at 2.43, 1 at 2.46 and 1 at 2.47 Å)", "Se2": "2 Ga at 2.33 Å (105° apart)", "S": "3 Ga (2 at 2.33 and 1 at 2.34 Å)"}, "shortest_distances_of_other_pairs_Å": {"Ga–Ga": 3.7}, "lowest_mixture_of_other_formulas": [{"formula": "Ga2Se3", "space_group": "Cc", "share_of_atoms": 0.5, "formation_energy_eV_per_atom": -0.704, "structure_is_from": "the Materials Project"}, {"formula": "Ga2SeS2", "space_group": "I4_1md", "share_of_atoms": 0.5, "formation_energy_eV_per_atom": -0.778, "structure_is_by_analogy": true}], "energy_above_that_mixture_meV_per_atom": 8}, "structure": {"cell": {"a": 11.568, "b": 6.802, "c": 7.22, "beta": 120.88}, "sites": [["Ga", "4a", 0, 0.061, 0], ["Ga", "4a", 0.1659, 0.4024, 0.4962], ["Se", "4a", 0.0278, 0.4108, 0.1043], ["Se", "4a", 0.209, 0.0944, 0.6601], ["S", "4a", 0.3668, 0.4253, 0.1241]], "relaxed_in": "r²SCAN", "before_relaxation": {"source": "a calculated one from the Open Quantum Materials Database", "space_group": "Cc", "cell": {"a": 11.588, "b": 6.778, "c": 7.302, "beta": 120.83}, "sites": [["Ga", "4a", 0, 0.0634, 0], ["Ga", "4a", 0.1674, 0.4037, 0.4969], ["Se", "4a", 0.0241, 0.4184, 0.105], ["Se", "4a", 0.2134, 0.0852, 0.6479], ["S", "4a", 0.3671, 0.4157, 0.1223]]}}, "notes_on_the_results": {"notes": ["Through its 2 Se and 2 S, Ga1 shares corners with 7 Ga (Ga–Se/S–Ga 104 to 114°). Through its 3 Se and 1 S, Ga2 shares corners with 7 Ga (Ga–Se/S–Ga 104 to 114°).", "Another structure of this formula, one from OQMD in space group Cc too, lies 4 meV per atom below the crystal, which counts as a tie, and has nearly the same volume.", "No moments survive from a start with parallel spins.", "The band gap is indirect, from a point near k = (0, 0.23, 0) to Γ. At their nearest, the two edges' k-points lie 0.21 Å⁻¹ apart. The least direct gap lies at Γ. Here k is in the reciprocal axes of the conventional cell."]}, "run_times": {"relaxation_and_ground_state": ["The learned potential PET-MAD, first guess at the structure, which DFT may not use (10 atoms): 12 s on 4 vCPUs (AMD EPYC).", "r²SCAN single point, 2 runs (10 atoms): 22 s (48 k-points, spin-polarised) and 26 s (160 k-points) on 4 vCPUs (AMD EPYC).", "r²SCAN relaxation (10 atoms, 48 k-points, 7 steps): 28 s on 4 vCPUs (AMD EPYC).", "r²SCAN single point with band energies, 2 runs (10 atoms, 48 k-points): 16 s (bands at 21 k-points) and 28 s (bands at 69 k-points) on 4 vCPUs (AMD EPYC).", "Together these used 8.8 vCPU-minutes."]}}